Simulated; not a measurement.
{"formula": "ScZrNi2Al4", "space_group": "Amm2", "property": "electric field gradients and quadrupole couplings", "method": {"name": "r²SCAN", "program": "our DFT code", "known_error": "In our tests on 74 crystals, 83 quadrupole couplings of various elements lay typically 10% from the measured ones, and within 25% four times in five, though small ones can be far off."}, "notes": ["The gradients are for atoms at rest. Vzz is the tensor's principal value of largest size. A coupling is the size of eQVzz/h, for the isotope's tabulated quadrupole moment Q (Stone, IAEA, INDC(NDS)-0833, 2021). A site's number counts its element's sites in the structure's order."], "caution": "Some of these results are doubtful; see the notes after them.", "values": {"sites": {"Sc": {"Vzz_1e21_V_per_m2": -2.59, "asymmetry": 0.55, "isotope": "45Sc", "quadrupole_coupling_size_MHz": 13.8, "highest_NQR_line_MHz": 2.86}, "Zr": {"Vzz_1e21_V_per_m2": -6.93, "asymmetry": 0.64, "isotope": "91Zr", "quadrupole_coupling_size_MHz": 29.5, "highest_NQR_line_MHz": 8.28}, "Ni1": {"Vzz_1e21_V_per_m2": 3.04, "asymmetry": 0.25, "isotope": "61Ni", "quadrupole_coupling_size_MHz": 11.9, "highest_NQR_line_MHz": 6.01}, "Ni2": {"Vzz_1e21_V_per_m2": 3.56, "asymmetry": 0.46, "isotope": "61Ni", "quadrupole_coupling_size_MHz": 13.9, "highest_NQR_line_MHz": 7.21}, "Al1": {"Vzz_1e21_V_per_m2": 1.98, "asymmetry": 0.02, "Vzz_axis": "along c", "isotope": "27Al", "quadrupole_coupling_size_MHz": 7.01, "highest_NQR_line_MHz": 2.1}, "Al2": {"Vzz_1e21_V_per_m2": 1.32, "asymmetry": 0.03, "Vzz_axis": "at 59° to its shortest bond (to Ni)", "isotope": "27Al", "quadrupole_coupling_size_MHz": 4.69, "highest_NQR_line_MHz": 1.41}}}, "structure": {"cell": {"a": 6.525, "b": 4.03, "c": 9.535}, "sites": [["Sc", "2a", 0, 0, 0], ["Zr", "2b", 0.5, 0, 0.1354], ["Ni", "2a", 0, 0, 0.2751], ["Ni", "2b", 0.5, 0, 0.8602], ["Al", "4c", 0.2007, 0, 0.7132], ["Al", "4c", 0.3005, 0, 0.4229]], "relaxed_in": "r²SCAN", "starting_structure": "a calculated one from the Open Quantum Materials Database"}, "ground_state": {"method": "r²SCAN", "program": "our DFT code", "energy_above_hull_meV_per_atom": 0, "magnetic_order": "none"}, "notes_on_the_results": {"notes": ["By Löwdin's projections, Al1's p orbital along the axis of Vzz holds 0.77 electrons, and the two across it 0.87 each on average; Al2's p orbital along the axis of Vzz holds 0.79 electrons, and the two across it 0.87 each on average. These counts move charge from anions to cations, so they compare only between sites with like neighbours, and to about 0.03 electron. In our tests an imbalance of under 0.2 electron followed the gradient poorly.", "The gradient at Ni1 and Ni2 is less sure than the known error says. In our repeats of gradients over 0.3 × 10²¹ V/m² that passed our other checks, our DFT code's and VASP's sizes differed by over a quarter at 17 of 48 sites of Ni and 12 of 44 of Ir, against 4% of all others.", "At Sc, Zr, Ni1 and Ni2, a coarser mesh of k-points may change the gradient by up to a quarter, or by 0.04 × 10²¹ V/m² where it is small."]}, "run_times": {"this_property": ["Our DFT code, r²SCAN single point with electric field gradients, 2 runs (8 atoms): 17 s (1,470 k-points) and 35 s (3,240 k-points) on 16 vCPUs (AMD EPYC).", "Our DFT code, r²SCAN single point (8 atoms, 800 k-points): 46 s on 4 vCPUs (AMD EPYC).", "Together these used 17 vCPU-minutes."]}}